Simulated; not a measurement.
{"formula": "Rb2Te3", "space_group": "Immm", "property": "orbital make-up of the electronic states", "method": {"name": "r²SCAN+rVV10, with Löwdin's projections of the states", "program": "our DFT code", "known_error": "In our tests on 61 crystals, our DFT code and VASP agreed within 0.05 eV on a centre and 1 point on a share nine times in ten, but another choice of orbitals often changes a share by 10 to 60% of itself, and typically moves a centre by 0.1 eV, or by 0.3 for an early metal's d and 0.7 for a metal's p."}, "notes": ["Our DFT code projects the states on free atoms' orbitals, made orthogonal by Löwdin's method, and our own script averages over energy, so counts and shares are approximate.", "A shell's centre is the mean energy of the middle 80% of its filled states, over all its element's atoms, and its marks are the means around their 10% and 90% points. Its count includes its share of the bonds, so a formally empty shell has one too.", "Energies are from the valence-band top, and states are counted down to −17 eV. A shell may have gaps between its marks, so its centre is a mean and needn't be a level. Weight in a distant band can pull a mark far out, and the centre too.", "The shares of the highest filled and the lowest empty state are means over any states that are degenerate with them. Those within 0.3 eV can differ, since a flatter band nearby can outweigh that state.", "The rest of the states lies in shells that aren't named, such as most elements' outer s, or in no orbital, as between the atoms. Most metals' empty p shells aren't projected on, so their neighbours' counts and shares take in part of that weight.", "These states are calculated without spin–orbit coupling, which would split Rb 4p and Te 5p.", "The remaining notes are on the crystal's structure and ground state.", "Without spin–orbit coupling, a narrow gap in r²SCAN+rVV10 of a compound of Sb, Te, Hg or Tl can be too wide as well as too narrow."], "structure": {"cell": {"a": 4.364, "b": 8.534, "c": 10.484}, "sites": [["Rb", "4i", 0, 0, 0.2905], ["Te", "2b", 0, 0.5, 0.5], ["Te", "4g", 0, 0.2523, 0]], "relaxed_in": "r²SCAN+rVV10", "starting_structure": "a calculated one from the Alexandria database"}, "values": {"filled_shells": {"Rb 4p": {"electrons_per_atom": 6.0, "centre_eV": -11.31, "lower_mark_eV": -11.5, "upper_mark_eV": -11.0}, "Te 5s": {"electrons_per_atom": 1.9, "centre_eV": -10.5, "lower_mark_eV": -12.4, "upper_mark_eV": -7.5}, "Te 5p": {"electrons_per_atom": 4.5, "centre_eV": -2.02, "lower_mark_eV": -4.6, "upper_mark_eV": -0.5}}, "shares_within_0.3_eV_of_the_valence_band_top_percent": {"Te 5p": 94, "Te 5s": 2, "the rest": 4}, "shares_within_0.3_eV_of_the_conduction_band_bottom_percent": {"Te 5p": 79, "Te 5s": 10, "the rest": 11}, "shares_of_the_highest_filled_state_percent": {"Te 5p": 97, "the rest": 3}, "shares_of_the_lowest_empty_state_percent": {"Te 5p": 74, "Te 5s": 13, "the rest": 13}}, "ground_state": {"method": "r²SCAN+rVV10", "program": "our DFT code", "energy_above_hull_meV_per_atom": 0, "magnetic_order": "none"}, "notes_on_the_results": {"notes": ["The highest energy at which Rb 4p holds most of the states is −11.03 eV, and the next band begins 0.45 eV above that."]}, "run_times": {"this_property": ["Our DFT code, r²SCAN+rVV10 single point with density of states (5 atoms, 8×8×8 k-mesh, 14×14×14 k-mesh for the density of states): 30 s on 16 vCPUs (Intel Xeon)."]}}